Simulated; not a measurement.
{"formula": "YGa6", "space_group": "P4/nbm", "property": "surface energy and work function", "of": {"face": "(1 0 0)", "terminations": ["2 Ga, with 2 Ga at 0.76 Å beneath it as cut", "YGa2, with 2 Ga at 1.10 Å beneath it as cut"]}, "method": {"name": "r²SCAN on a slab", "program": "dft", "known_error": "In our r²SCAN tests, work functions were 0.2 eV too low on average and up to 0.7 (37 faces of 16 crystals), and five elements' mean surface energies within 21% of measurement; compounds' are untested."}, "notes": ["The surface stress is rough: in our test on one face of a metal, it went from 0.8 to 1.9 N/m with the mesh and the thickness.", "The cut breaks 26.9 Ga–Ga (2.59 to 3.15 Å) and 13.5 Y–Ga (3.05 to 3.21 Å) bonds per nm², for the two new faces together.", "The slab's two sides differ, so its energy and stress are their means, and any pair of numbers is in the order of the terminations.", "The slab is bare and stoichiometric. A learned potential (PET-OMat) chose its cut and starting positions, from which r²SCAN relaxed it, with its middle held. A reconstruction may have been missed, and no other thickness was tried."], "structure": {"origin_choice": 2, "cell": {"a": 5.933, "c": 7.505}, "sites": [["Y", "2c", 0.75, 0.25, 0], ["Ga", "4g", 0.25, 0.25, 0.1616], ["Ga", "8m", 0.064, 0.936, 0.3499]], "relaxed_in": "r²SCAN", "starting_structure": "a measured one from the Crystallography Open Database", "slab": {"atoms": 28, "thickness_A": 11.9, "surface_cell": {"a": 5.93, "b": 7.51, "gamma": 90.0}}}, "values": {"mean_surface_energy_J_per_m2": 0.85, "work_function_eV": [4.27, 4.04], "mean_tensile_surface_stress_averaged_over_directions_N_per_m": 0.1, "outer_atoms_move_out_from_slab_middle_A": [{"Ga": -0.36}, {"Y": -0.26, "Ga": 0.07}]}, "ground_state": {"method": "r²SCAN", "program": "dft", "energy_above_hull_meV_per_atom": 0, "magnetic_order": "none"}, "notes_on_the_results": {"notes": ["Another cut of this face gives 0.8 J/m²."]}, "run_times": {"this_property": ["The learned potential PET-OMat, first guess at the structure, which DFT may not use (14 atoms): 7 s on 4 vCPUs (AMD EPYC).", "The learned potential PET-OMat, screening and relaxations of candidate slabs, 3 runs (at most 112 atoms): from 2.2 min (1 face) to 22 min (12 faces) on 16 vCPUs, summing to 28 min.", "r²SCAN relaxation in a fixed cell, 2 runs (56 atoms, 21 k-points, cell with vacuum): 55 s (6 steps) and 2.0 min (9 steps) on 16 vCPUs (AMD EPYC).", "r²SCAN single point, 2 runs (56 atoms, 40 k-points, cell with vacuum): 5 to 6 s each on one H100 GPU.", "r²SCAN single point, 2 runs: 90 s (14 atoms, 960 k-points) and 7.7 min (28 atoms, 440 k-points) on 4 vCPUs (AMD EPYC).", "r²SCAN relaxation in a fixed cell, 4 runs (cell with vacuum): from 27 s (28 atoms, 49 k-points, 6 steps) to 77 s (56 atoms, 21 k-points, 5 steps) on 16 vCPUs (AMD EPYC), summing to 3.0 min.", "r²SCAN single point, 6 runs: from 12 s (14 atoms, 900 k-points) to 1.8 min (56 atoms, 40 k-points, cell with vacuum) on 16 vCPUs (AMD EPYC), summing to 4.0 min.", "Together these used 11 vCPU-hours and 10 s of an H100.", "These runs were for 6 cuts of its faces together."]}}